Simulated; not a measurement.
{"formula": "Sr8Ni3N8", "space_group": "C2/m", "property": "electric field gradients and quadrupole couplings", "method": {"name": "r²SCAN", "program": "our DFT code", "known_error": "In our tests on 74 crystals, none a known magnet or with a U, 83 quadrupole couplings lay typically 10% from the measured ones, but small ones can be far off, and in four salts with nearly degenerate d orbitals Fe's Mössbauer splittings were mostly 1.6 to 3 times too large."}, "notes": ["The gradients are for atoms at rest. Vzz is the tensor's principal value of largest size. A coupling is the size of eQVzz/h, for the isotope's tabulated quadrupole moment Q (Stone, IAEA, INDC(NDS)-0833, 2021). A site's number counts its element's sites in the structure's order.", "The gradients are those of the magnetic state, whose order, uneven filling of the orbitals or slight distortion can give a site a gradient or an asymmetry that the structure's symmetry forbids. Where it makes a site's atoms differ, the largest is given. An NQR line leaves out the hyperfine field of that order, which would split it.", "The remaining notes are on the crystal's structure and ground state.", "r²SCAN can choose the wrong magnetic order, or give one to a crystal that really has none."], "caution": "Some of these results are doubtful; see the notes after them.", "values": {"sites": {"Sr1": {"Vzz_1e21_V_per_m2": -10.9, "asymmetry": 0.5, "isotope": "87Sr", "quadrupole_coupling_size_MHz": 80.3, "highest_NQR_line_MHz": 13.1}, "Sr2": {"Vzz_1e21_V_per_m2": 9.48, "asymmetry": 0.64, "isotope": "87Sr", "quadrupole_coupling_size_MHz": 69.9, "highest_NQR_line_MHz": 11.3}, "Sr3": {"Vzz_1e21_V_per_m2": 9.41, "asymmetry": 0.28, "isotope": "87Sr", "quadrupole_coupling_size_MHz": 69.4, "highest_NQR_line_MHz": 11.5}, "Sr4": {"Vzz_1e21_V_per_m2": 5.96, "asymmetry": 0.13, "isotope": "87Sr", "quadrupole_coupling_size_MHz": 43.9, "highest_NQR_line_MHz": 7.31}, "Ni1": {"Vzz_1e21_V_per_m2": -1.81, "asymmetry": 0.43, "isotope": "61Ni", "quadrupole_coupling_size_MHz": 7.09, "highest_NQR_line_MHz": 3.65}, "Ni2": {"Vzz_1e21_V_per_m2": -7.65, "asymmetry": 0.73, "isotope": "61Ni", "quadrupole_coupling_size_MHz": 30.0, "highest_NQR_line_MHz": 16.2}, "N1": {"Vzz_1e21_V_per_m2": -1.98, "asymmetry": 0.2, "Vzz_axis": "towards a neighbouring Ni", "isotope": "14N", "quadrupole_coupling_size_MHz": 0.981, "highest_NQR_line_MHz": 0.785}, "N2": {"Vzz_1e21_V_per_m2": -1.42, "asymmetry": 0.22, "Vzz_axis": "at 89° to its shortest bond (to Ni)", "isotope": "14N", "quadrupole_coupling_size_MHz": 0.704, "highest_NQR_line_MHz": 0.568}, "N3": {"Vzz_1e21_V_per_m2": 2.39, "asymmetry": 0.47, "Vzz_axis": "along b", "isotope": "14N", "quadrupole_coupling_size_MHz": 1.18, "highest_NQR_line_MHz": 1.03}, "N4": {"Vzz_1e21_V_per_m2": 2.76, "asymmetry": 0.7, "Vzz_axis": "towards a neighbouring Ni", "isotope": "14N", "quadrupole_coupling_size_MHz": 1.36, "highest_NQR_line_MHz": 1.26}}}, "structure": {"cell": {"a": 18.571, "b": 5.285, "c": 7.489, "beta": 105.54}, "sites": [["Sr", "4i", 0.097, 0, 0.4602], ["Sr", "4i", 0.17, 0, 0.9801], ["Sr", "4i", 0.3012, 0, 0.6792], ["Sr", "4i", 0.4699, 0, 0.2462], ["Ni", "2a", 0, 0, 0], ["Ni", "4i", 0.3115, 0, 0.2868], ["N", "4i", 0.0262, 0, 0.7938], ["N", "4i", 0.22, 0, 0.3345], ["N", "4i", 0.3234, 0, 0.0601], ["N", "4i", 0.3981, 0, 0.4956]], "relaxed_in": "r²SCAN", "starting_structure": "a calculated one from the Materials Project"}, "ground_state": {"method": "r²SCAN", "program": "our DFT code", "energy_above_hull_meV_per_atom": 92, "magnetic_order": "antiferromagnetic"}, "notes_on_the_results": {"notes": ["By Löwdin's projections, N1's p orbital along the axis of Vzz holds 1.47 electrons, and the two across it 1.38 each on average; N3's p orbital along the axis of Vzz holds 1.32 electrons, and the two across it 1.43 each on average; N4's p orbital along the axis of Vzz holds 1.34 electrons, and the two across it 1.45 each on average. These counts move charge from anions to cations, so they compare only between sites with like neighbours, and to about 0.03 electron. In our tests an imbalance of under 0.2 electron followed the gradient poorly.", "The gradient at Ni1 and Ni2 is less sure than the known error says. In our repeats of gradients over 0.3 × 10²¹ V/m² that passed our other checks, our DFT code's and VASP's sizes differed by over a quarter at 17 of 48 sites of Ni and 12 of 44 of Ir, against 4% of all others.", "The remaining notes are on the crystal's structure and ground state.", "Against the structure on which the magnetic orders were first compared, the lowest one's relaxation shifts atoms by up to 0.04 Å.", "Without a U, the gap in r²SCAN of a compound with moments on an open d shell can be several times too narrow."]}, "run_times": {"this_property": ["Our DFT code, r²SCAN single point with electric field gradients (38 atoms, 60 k-points, spin-polarised): 60 s on 16 vCPUs (AMD EPYC).", "Our DFT code, r²SCAN single point (38 atoms, 60 k-points, spin-polarised): 55 s on 16 vCPUs (AMD EPYC).", "Together these used 31 vCPU-minutes."]}}